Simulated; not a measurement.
{"formula": "LiMnF4·H2O", "space_group": "Pnma", "property": "relaxed structure and formation energy", "method": {"name": "r²SCAN+U (U = 1.7 eV on Mn)", "program": "dft", "known_error": "On oxides and halides with a U in our tests, it missed measured formation enthalpies by 0.03 eV per atom and volumes by 1% on average. Its competing phases and elements may have used any of our builds. Put on one zero, their energies agreed within 0.13 meV per atom in nine of ten, but about one magnetic run in fifty ended in another state."}, "notes": ["A learned potential took the relaxation's first steps, and DFT finished it. No distortion of lower symmetry was looked for, except any that an order of spins or orbitals brings, so the crystal may be unstable against one.", "The hull is built from a list of measured and predicted phases of these elements, in the same method. Most of those were relaxed by a learned potential and then loosely by DFT, which in a few left the potential's cell as it was.", "The energies of the metals with a U, and of O₂, F₂ and Cl₂, each have a shift that is fitted to measured formation enthalpies.", "In our tests on fluorides of Cr and Co, the method favoured the metal's higher valence by about 0.2 eV per metal atom, which bears on the energy above the hull.", "The formation energy leaves out zero-point energy, which matters with so much hydrogen.", "A label such as F1 counts that element's sites, in the structure's order.", "The formation energy is relative to bcc Li, Mn's fitted energy, O₂'s fitted energy, H₂ molecules and F₂'s fitted energy.", "Our list of phases has no other structure of this formula, so none was compared.", "In our tests on five chlorides and bromides, the gap in r²SCAN with a U was up to 1.5 eV too narrow. We have tested no fluoride, whose gap may be several eV too narrow.", "r²SCAN+U can choose the wrong magnetic order, or give one to a crystal that really has none."], "caution": "Some of these results are doubtful; see the notes after them.", "structure": {"cell": {"a": 5.321, "b": 12.256, "c": 5.422}, "sites": [["Li", "4c", 0.2084, 0.25, 0.2694], ["Mn", "4a", 0, 0, 0], ["O", "4c", 0.4503, 0.25, 0.9565], ["H", "8d", 0.1029, 0.6864, 0.3642], ["F", "8d", 0.0364, 0.6407, 0.8885], ["F", "8d", 0.2198, 0.544, 0.3163]], "relaxed_in": "r²SCAN+U (U = 1.7 eV on Mn)", "before_relaxation": {"source": "a calculated one from the Materials Project", "space_group": "Pnma", "cell": {"a": 5.434, "b": 12.491, "c": 5.515}, "sites": [["Li", "4c", 0.2179, 0.25, 0.2655], ["Mn", "4a", 0, 0, 0], ["O", "4c", 0.4605, 0.25, 0.9631], ["H", "8d", 0.0851, 0.6869, 0.3682], ["F", "8d", 0.0324, 0.6412, 0.8936], ["F", "8d", 0.2188, 0.5425, 0.3157]]}}, "values": {"formation_energy_eV_per_atom": -2.333, "energy_above_hull_meV_per_atom": 0, "band_gap_eV": 1.95, "gap_is_direct": false, "least_direct_gap_eV": 2.04, "density_g_per_cm3": 2.93, "volume_Å3_per_atom": 9.82, "magnetic_order": "ferromagnetic", "kind_of_order_is_decided_in_this_method": false, "net_moment_μB_per_formula_unit": 4.0, "dimensions_of_bonding": 3, "is_polar": false, "nearest_neighbours_Å": {"O–H": 0.97, "Mn–F": 1.84, "H–F": 1.87, "Li–F": 2.01}, "neighbours": {"Li": "4 F (2 at 2.01 and 2 at 2.06 Å) and 2 O at 2.02 and 2.13 Å [LiF₄O₂ octahedron, angles 81 to 103°]", "Mn": "6 F (2 at 1.84, 2 at 1.87 and 2 at 2.14 Å) [MnF₆ octahedron, uneven bonds, angles 86 to 94°]", "O": "2 H at 0.97 Å (107° apart) and 2 Li at 2.02 and 2.13 Å (Li–O–Li 80°)", "H": "1 O at 0.97 Å, facing 1 F at 1.87 Å (O–H···F 157°)", "F1": "1 Mn at 1.84 Å and 2 Li at 2.01 and 2.06 Å", "F2": "1 H at 1.87 Å (bonded to another atom) and 2 Mn at 1.87 and 2.14 Å (Mn–F–Mn 142°)"}, "shortest_distances_of_other_pairs_Å": {"Li–Li": 2.67, "Li–Mn": 3.57, "Mn–Mn": 3.8}, "lowest_mixture_of_other_formulas": [{"formula": "MnF3·3H2O", "space_group": "P2_1/c", "share_of_atoms": 0.481, "formation_energy_eV_per_atom": -1.628, "structure_is_from": "the Materials Project"}, {"formula": "Li2MnF5", "space_group": "C2/c", "share_of_atoms": 0.296, "formation_energy_eV_per_atom": -3.005, "structure_is_from": "the Materials Project"}, {"formula": "LiMnF4", "space_group": "P2_1/c", "share_of_atoms": 0.222, "formation_energy_eV_per_atom": -2.945, "structure_is_by_analogy": true}], "energy_above_that_mixture_meV_per_atom": -4}, "notes_on_the_results": {"notes": ["Through its 2 O and 4 F, Li shares faces with 2 Li, and corners with 4 Mn. Through its 6 F, Mn shares corners with 4 Li and 4 Mn (Mn–F–Mn 142°).", "The relaxed crystal is itself among the listed phases, one from the Materials Project, and the Materials Project or the COD lists a sample in its space group.", "The magnetic order is undecided, since the lowest states are too close to rank with confidence.", "The gap depends on the order: in r²SCAN+U and on the same k-points, another state, with opposed spins and no net moment, has a gap that is 0.06 eV wider.", "Occupations of the d shells' natural orbitals, out of 1 for each spin, with U = 1.7 eV on Mn: Mn, majority 1.00, 0.99 × 2, 0.97, 0.37 and minority 0.21, 0.11, 0.08, 0.07, 0.06.", "The electrons with a U may settle in several states, and this is the lowest that a search found in this cell.", "The band gap is indirect, from Γ to a point near k = (0.21, 0, 0.24). Both edges of the gap belong to the majority spin. The least direct gap within one spin lies at a point near k = (0.11, 0, 0.13). Here k is in the reciprocal axes of the conventional cell."]}, "run_times": {"relaxation_and_ground_state": ["The learned potential PET-OMat, first guess at the structure, which DFT may not use (36 atoms): 13 s on 4 vCPUs (AMD EPYC).", "r²SCAN+U single point, 4 runs (36 atoms, spin-polarised): from 19 s (18 k-points, light settings) to 34 s (24 k-points) on 4 vCPUs (AMD EPYC), summing to 1.7 min.", "r²SCAN+U single point, 24 runs (spin-polarised): from 9 s (36 atoms, 36 k-points, light settings) to 51 s (72 atoms, 50 k-points) on 16 vCPUs, summing to 8.1 min.", "r²SCAN+U search for the lowest filling of the orbitals, 2 runs (36 atoms, 8 k-points, spin-polarised, light settings): 23 to 25 s each on 4 vCPUs (AMD EPYC).", "r²SCAN+U relaxation (36 atoms, 24 k-points, spin-polarised, 8 steps): 21 s on 16 vCPUs (AMD EPYC).", "r²SCAN+U single point with band energies, 4 runs (36 atoms, 100 k-points, spin-polarised): from 19 s (bands at 10 k-points) to 42 s (bands at 72 k-points) on 16 vCPUs (AMD EPYC), summing to 1.9 min.", "Together these used 2.9 vCPU-hours."]}}